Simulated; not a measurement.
{"formula": "La2Ag3", "space_group": "Cmcm", "property": "Bader charges", "method": {"name": "r²SCAN, with Bader's analysis of the density", "program": "our DFT code", "known_error": "In our tests on over 100 crystals, our DFT code's and VASP's mean charges of an element differed by 0.01 e in the median, and by about 0.3 e at most, in perchlorates, where our DFT code's match a calculation with all the electrons."}, "notes": ["Sites are numbered by element in the order of the structure's list, and are given only where an element's atoms differ by 0.05 e or more.", "A Bader charge is not an oxidation state: in a salt it's usually smaller, and in an alloy it also counts how the atoms share the space.", "Our own script averages the atoms' charges, and gives any maximum of the density on a bond between two like atoms of a non-metal or metalloid to those atoms.", "Electrons between the atoms, as in an electride, count as an atom's unless the density has a maximum there."], "caution": "The crystal's structure or ground state is in some doubt; see the notes after the results.", "structure": {"cell": {"a": 3.842, "b": 29.02, "c": 4.738}, "sites": [["La", "4c", 0, 0.0717, 0.25], ["La", "4c", 0, 0.7937, 0.25], ["Ag", "4c", 0, 0.3821, 0.25], ["Ag", "4c", 0, 0.4764, 0.25], ["Ag", "4c", 0, 0.6715, 0.25]], "relaxed_in": "r²SCAN", "starting_structure": "a calculated one from the Alexandria database"}, "values": {"mean_charges_e": {"La": 1.32, "Ag": -0.88}, "charges_of_unlike_sites_e": {"La1": 1.5, "La2": 1.15, "Ag1": -0.81, "Ag2": -0.74, "Ag3": -1.09}, "mean_basin_volumes_Å3": {"La": 25.8, "Ag": 26.8}}, "ground_state": {"method": "r²SCAN", "program": "our DFT code", "energy_above_hull_meV_per_atom": 17, "magnetic_order": "ferromagnetic", "kind_of_order_is_decided_in_this_method": false}, "notes_on_the_results": {"notes": ["The remaining notes are on the crystal's structure and ground state.", "The magnetic order is undecided, since a rougher run with opposed spins, which are slight within the atomic spheres, ended near or below parallel spins and wasn't followed up. DFT often gives a metal weak moments that the real one lacks, so this one's may not be real."]}, "run_times": {"this_property": ["Our DFT code, r²SCAN single point with Bader charges (10 atoms, 495 k-points, spin-polarised): 71 s on 16 vCPUs (AMD EPYC)."]}}